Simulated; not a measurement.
{"formula": "RbNaCa2Cl6", "space_group": "R3", "property": "Bader charges", "method": {"name": "r²SCAN+rVV10, with Bader's analysis of the density", "program": "our DFT code", "known_error": "In our tests on over 100 crystals, our DFT code's and VASP's mean charges of an element differed by 0.01 e in the median, and by about 0.3 e at most, in perchlorates, where our DFT code's match a calculation with all the electrons."}, "notes": ["A Bader charge is not an oxidation state: in a salt it's usually smaller, and in an alloy it also counts how the atoms share the space.", "Our own script averages the atoms' charges, and gives any maximum of the density on a bond between two like atoms of a non-metal or metalloid to those atoms.", "The remaining notes are on the crystal's structure and ground state.", "The gap of a halide in r²SCAN+rVV10 is typically 25 to 35% too narrow, by our tests."], "structure": {"cell": {"a": 7.259, "c": 18.554}, "sites": [["Rb", "3a", 0, 0, 0], ["Na", "3a", 0, 0, 0.4675], ["Ca", "3a", 0, 0, 0.2625], ["Ca", "3a", 0, 0, 0.7713], ["Cl", "9b", 0.0067, 0.3738, 0.5216], ["Cl", "9b", 0.0144, 0.5785, 0.0249]], "relaxed_in": "r²SCAN+rVV10", "starting_structure": "a calculated one from the Alexandria database"}, "values": {"mean_charges_e": {"Rb": 0.87, "Na": 0.9, "Ca": 1.6, "Cl": -0.83}, "mean_basin_volumes_Å3": {"Rb": 28.8, "Na": 10.1, "Ca": 13.0, "Cl": 35.8}}, "ground_state": {"method": "r²SCAN+rVV10", "program": "our DFT code", "energy_above_hull_meV_per_atom": 33, "magnetic_order": "none"}, "run_times": {"this_property": ["Our DFT code, r²SCAN+rVV10 single point with Bader charges (10 atoms, 5×5×5 k-mesh): 45 s on 4 vCPUs (Intel Xeon)."]}}